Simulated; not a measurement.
{"formula": "Sr10MgRu4O20", "space_group": "I4/m", "property": "dielectric response", "method": {"name": "r²SCAN finite displacements for the vibrations and the Born charges, by forces and Berry phases, and HSE06 perturbation theory for the electronic permittivity, at 0 K, in its magnetic order", "program": "dft", "known_error": "In our tests of this method on magnetic insulators in which HSE06 gave a value, most of them with a U, the electronic permittivity was typically 5% from the measured one (12 crystals, whose mean errors reached 10%), and the static one typically 7% (15, many measured at room temperature, whose mean errors reached 21%), but no tested crystal had a moment on a 4d or 5d metal."}, "notes": ["Perturbation theory here doesn't take r²SCAN with spin, so the electronic permittivity is HSE06's, on the same structure.", "But for a few atoms, the crystal's cell is nearly 5 copies of a smaller one. The smaller cell's bands and phonon branches are folded into this one's zone, so a gap may be direct, or a state or mode lie at Γ, only by that folding.", "The indices and the reflectance, at normal incidence, hold well below the gap and above the vibrations, and the polarisability is by Clausius and Mossotti's relation. A single permittivity is a mean over directions, and the single index and the reflectance follow from the mean electronic permittivity. The principal indices are listed lowest first, and the birefringence is their spread.", "Tensors have x along a and y in the plane of a and b, and a Born tensor is that of the atom at its site's listed position, with a row for each direction of the field. An element's sites are numbered in the structure's order.", "The listed frequencies are harmonic, at Γ and transverse, with each degenerate set given once. Stability away from Γ wasn't calculated.", "The remaining notes are on the crystal's structure and ground state.", "r²SCAN can choose the wrong magnetic order, or give one to a crystal that really has none."], "caution": "Some of these results are doubtful; see the notes after them.", "structure": {"cell": {"a": 8.677, "c": 12.734}, "sites": [["Sr", "4e", 0, 0, 0.3535], ["Sr", "16i", 0.0971, 0.2926, 0.1468], ["Mg", "2a", 0, 0, 0], ["Ru", "8h", 0.199, 0.6006, 0], ["O", "4c", 0, 0.5, 0], ["O", "4e", 0, 0, 0.1662], ["O", "8h", 0.1009, 0.7923, 0], ["O", "8h", 0.2988, 0.3991, 0], ["O", "16i", 0.1016, 0.2988, 0.3399]], "relaxed_in": "r²SCAN", "starting_structure": "a guess, made by putting other elements into another crystal's structure, and relaxing or resizing it with learned potentials"}, "values": {"static_permittivity": 31.7, "electronic_permittivity": 15.7, "ionic_permittivity": 16.0, "refractive_index": 3.96, "principal_refractive_indices": [2.109, 4.613, 4.613], "birefringence": 2.504, "reflectance_below_the_gap": 0.356, "electronic_polarisability_Å3_per_formula_unit": 95.0, "static_permittivity_tensor": [[41.0, 0, 0], [0, 41.0, 0], [0, 0, 13.1]], "electronic_permittivity_tensor": [[21.3, 0, 0], [0, 21.3, 0], [0, 0, 4.45]], "born_charges_e": [{"site": "Sr1", "mean": 2.9, "tensor": [[3.08, -1.33, 0], [1.33, 3.08, 0], [0, 0, 2.54]]}, {"site": "Sr2", "mean": 2.43, "tensor": [[2.41, -0.56, -0.74], [-1.27, 2.07, 0.32], [-0.06, -0.21, 2.81]]}, {"site": "Mg", "mean": 3.21, "tensor": [[3.82, 0.74, 0], [-0.74, 3.82, 0], [0, 0, 1.99]]}, {"site": "Ru", "mean": 5.53, "tensor": [[4.34, -3.42, 0], [-1.9, 7.92, 0], [0, 0, 4.32]]}, {"site": "O1", "mean": 0.0, "tensor": [[1.89, 1.99, 0], [1.39, -0.82, 0], [0, 0, -1.07]]}, {"site": "O2", "mean": -2.85, "tensor": [[-2.94, -0.13, 0], [0.13, -2.94, 0], [0, 0, -2.66]]}, {"site": "O3", "mean": -2.71, "tensor": [[-2.46, 1.1, 0], [1.27, -4.21, 0], [0, 0, -1.46]]}, {"site": "O4", "mean": -3.8, "tensor": [[-3.27, 3.65, 0], [2.74, -7.04, 0], [0, 0, -1.1]]}, {"site": "O5", "mean": -2.35, "tensor": [[-1.94, -0.2, 1.74], [-0.29, -1.47, -2.44], [0.03, 0.06, -3.64]]}], "infrared_active_frequencies_cm-1": [100, 109, 111, 125, 140, 150, 158, 164, 184, 186, 211, 211, 254, 283, 292, 329, 335, 346, 375, 384, 388, 427, 457, 470, 475, 656, 695, 766], "permittivity_that_each_adds": [0.0, 0.0, 0.8, 0.29, 4.33, 0.01, 0.69, 0.0, 0.07, 0.82, 0.22, 0.36, 1.63, 0.06, 0.01, 0.73, 0.01, 1.15, 0.87, 0.09, 0.31, 0.41, 0.11, 0.72, 0.54, 1.0, 0.69, 0.09], "other_optical_frequencies_cm-1": [81, 97, 104, 107, 112, 113, 116, 129, 131, 138, 145, 155, 160, 164, 165, 184, 186, 192, 193, 203, 230, 238, 242, 253, 254, 269, 293, 307, 320, 332, 344, 345, 358, 369, 379, 389, 403, 436, 449, 505, 508, 518, 554, 662, 700, 786, 802], "highest_polar_longitudinal_frequency_cm-1": 770}, "ground_state": {"method": "r²SCAN", "program": "dft", "energy_above_hull_meV_per_atom": 0, "magnetic_order": "antiferromagnetic"}, "notes_on_the_results": {"notes": ["For one entry of the Born tensor of the site O1, r²SCAN gives 1.89 e and HSE06 gives 32.87 e. So large a difference is rare in our runs, and either calculation's Born charges may be far off, as may any figure that rests on them.", "Of the 16.0 that the ions add to the mean permittivity, 4.33 comes from the vibration at 140 cm⁻¹ (kinetic energy 55% Sr, 25% Ru and 20% O) and 1.63 from that at 254 cm⁻¹ (76% O and 20% Ru). The lowest vibration that adds 0.1 or more is at 111 cm⁻¹ (92% Sr), and adds 0.80. The polar vibrations' mean frequency, weighted by what each adds and taken over inverse squares, is 192 cm⁻¹.", "The lowest optical vibration's kinetic energy is 64% Sr and 29% O, and the highest one's 94% O.", "Where the gap without exact exchange is narrow or closed, as it is here, HSE06's electronic permittivity can be far off.", "Whether it has a gap depends on its magnetic state, since it is a metal in at least one other that was tried.", "The structure's symmetry forbids piezoelectricity.", "For comparison, the crystal was relaxed again and calculated wholly in PBEsol, with a U of 3.5 eV on Ru. Its volume there is 1.5% smaller. Its gap on the k-mesh is then 0.50 eV. That gives a mean electronic permittivity of 15.04 and no firm static one, with the lowest vibration at 368i cm⁻¹. That relaxation, and any run in PBEsol with phonons or Berry phases, count in this record's times, but not in its values.", "The remaining notes are on the crystal's structure and ground state.", "Against the structure on which the magnetic orders were first compared, the lowest one's relaxation strains the crystal by up to 1.1%.", "Without a U, the gap in r²SCAN of a compound with moments on an open d shell can be several times too narrow.", "The ground state leaves out spin–orbit coupling, which is strong on Ru, and can change or remove the moments, and with them the order and any gap."]}, "run_times": {"this_property": ["r²SCAN finite-difference Γ-point phonons with their ground state (35 atoms, 75 k-points, spin-polarised): 65 min on 16 vCPUs (Intel Xeon).", "r²SCAN single point with Berry-phase polarisation, 35 runs (35 atoms, 5×5×5 k-mesh, spin-polarised): 39 s to 3.9 min each on 16 vCPUs, summing to 65 min.", "HSE06 single point (35 atoms, 16 k-points, spin-polarised): 51 s on 16 vCPUs (AMD EPYC).", "HSE06 DFPT permittivity and Born charges with their ground state (35 atoms, 16 k-points, further k-points of its own for the field's response, spin-polarised): 40 min on 32 vCPUs (Intel Xeon).", "PBEsol+U single point, 8 runs (35 atoms, spin-polarised): from 7 s (3×3×3 k-mesh) to 97 s (128 k-points) on 16 vCPUs, summing to 4.4 min.", "PBEsol+U search for the lowest filling of the orbitals (35 atoms, 2×2×2 k-mesh, spin-polarised, light settings): 4.1 min on 4 vCPUs (Intel Xeon).", "PBEsol+U relaxation (35 atoms, 4×4×4 k-mesh, spin-polarised, 6 steps): 30 s on 16 vCPUs (AMD EPYC).", "PBEsol+U single point with band energies, 2 runs (35 atoms, 72 k-points, spin-polarised): 47 s (bands at 46 k-points) and 2.1 min (bands at 111 k-points) on 16 vCPUs (Intel Xeon).", "PBEsol+U DFPT Γ-point phonons, permittivity and Born charges with their ground state (35 atoms, 72 k-points, further k-points of its own for the field's response, spin-polarised): 41 min on 16 vCPUs (Intel Xeon).", "Together these used 70 vCPU-hours."]}}